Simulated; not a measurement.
{"formula": "K6InTe4Cl", "space_group": "P6_3mc", "property": "dielectric response", "method": {"name": "r²SCAN perturbation theory for the field, and r²SCAN+rVV10 finite displacements for the vibrations, at 0 K", "program": "dft", "known_error": "In our tests against measurements, in r²SCAN, electronic permittivities of main-group and closed-shell compounds were typically 4% too high (65 crystals), and static ones under 20 were 4% off (85, mostly measured at room temperature)."}, "notes": ["The indices and the reflectance, at normal incidence, hold well below the gap and above the vibrations, and the polarisability is by Clausius and Mossotti's relation. A single permittivity is a mean over directions, and the single index and the reflectance follow from the mean electronic permittivity. The principal indices are listed lowest first, and the birefringence is their spread.", "Tensors have x along a and y in the plane of a and b, and a Born tensor is that of the atom at its site's listed position, with a row for each direction of the field. An element's sites are numbered in the structure's order.", "The listed frequencies are harmonic, at Γ and transverse, with each degenerate set given once. Stability away from Γ wasn't calculated.", "The static permittivity is for a cell that keeps its shape, so it leaves out any part from a piezoelectric strain.", "The values leave out spin–orbit coupling.", "The remaining notes are on the crystal's structure and ground state.", "The gap in r²SCAN+rVV10 is typically 20 to 30% too narrow, by our tests.", "With spin–orbit coupling a gap in r²SCAN+rVV10 is usually too narrow, so it needn't be nearer the real one than the gap without."], "caution": "The crystal's structure or ground state is in some doubt; see the notes after the results.", "structure": {"cell": {"a": 11.31, "c": 7.908}, "sites": [["K", "6c", 0.1244, 0.8756, 0], ["K", "6c", 0.4805, 0.5195, 0.2989], ["In", "2b", "1/3", "2/3", 0.6824], ["Te", "2b", "1/3", "2/3", 0.0361], ["Te", "6c", 0.1979, 0.8021, 0.5752], ["Cl", "2a", 0, 0, 0.2571]], "relaxed_in": "r²SCAN+rVV10", "starting_structure": "a measured one from the Crystallography Open Database"}, "values": {"static_permittivity": 7.83, "electronic_permittivity": 3.94, "ionic_permittivity": 3.89, "refractive_index": 1.98, "principal_refractive_indices": [1.977, 1.977, 1.999], "birefringence": 0.022, "reflectance_below_the_gap": 0.109, "electronic_polarisability_Å3_per_formula_unit": 51.7, "static_permittivity_tensor": [[7.68, 0, 0], [0, 7.68, 0], [0, 0, 8.13]], "electronic_permittivity_tensor": [[3.91, 0, 0], [0, 3.91, 0], [0, 0, 4.0]], "born_charges_e": [{"site": "K1", "mean": 1.23, "tensor": [[1.26, 0.06, -0.07], [0.06, 1.33, 0.04], [-0.16, 0.09, 1.1]]}, {"site": "K2", "mean": 1.04, "tensor": [[1.2, -0.31, -0.18], [-0.31, 0.84, 0.1], [-0.03, 0.02, 1.08]]}, {"site": "In", "mean": 2.09, "tensor": [[2.01, 0, 0], [0, 2.01, 0], [0, 0, 2.25]]}, {"site": "Te1", "mean": -1.88, "tensor": [[-1.6, 0, 0], [0, -1.6, 0], [0, 0, -2.46]]}, {"site": "Te2", "mean": -1.84, "tensor": [[-2.01, 0.16, -0.28], [0.16, -1.83, 0.16], [-0.27, 0.15, -1.7]]}, {"site": "Cl", "mean": -1.5, "tensor": [[-1.62, 0, 0], [0, -1.62, 0], [0, 0, -1.26]]}], "infrared_active_frequencies_cm-1": [37, 50, 62, 63, 72, 76, 82, 89, 97, 106, 110, 121, 124, 135, 139, 139, 147, 167, 184], "permittivity_that_each_adds": [0.35, 0.38, 0.03, 0.07, 0.08, 0.02, 0.24, 0.0, 0.59, 0.41, 0.21, 0.2, 0.19, 0.13, 0.0, 0.01, 0.8, 0.13, 0.04], "other_optical_frequencies_cm-1": [29, 40, 49, 50, 50, 53, 68, 70, 79, 86, 88, 93, 94, 95, 103, 109, 114, 119, 127, 132, 134, 136, 137, 141, 161, 173, 175], "highest_polar_longitudinal_frequency_cm-1": 189}, "ground_state": {"method": "r²SCAN+rVV10", "program": "dft", "energy_above_hull_meV_per_atom": 0, "magnetic_order": "none"}, "notes_on_the_results": {"notes": ["Of the 3.89 that the ions add to the mean permittivity, 0.80 comes from the vibration at 147 cm⁻¹ (kinetic energy 53% K and 36% Cl), 0.59 from that at 97 cm⁻¹ (89% K) and 0.41 from that at 106 cm⁻¹ (80% K and 13% Te). The lowest vibration that adds 0.1 or more is at 37 cm⁻¹ (66% Te and 27% K), and adds 0.35. The polar vibrations' mean frequency, weighted by what each adds and taken over inverse squares, is 75 cm⁻¹.", "The lowest optical vibration's kinetic energy is 79% Te and 21% K, and the highest one's 48% In and 36% Te.", "The remaining notes are on the crystal's structure and ground state.", "The ground state's band edges weren't searched for again with spin–orbit coupling, so its gap with that may be too wide."]}, "run_times": {"this_property": ["r²SCAN+rVV10 finite-difference Γ-point phonons with their ground state (24 atoms, 36 k-points): 4.9 min on 16 vCPUs (AMD EPYC).", "r²SCAN DFPT permittivity and Born charges with their ground state (24 atoms, 36 k-points, further k-points of its own for the field's response): 41 s on 16 vCPUs (AMD EPYC).", "Together these used 90 vCPU-minutes."]}}